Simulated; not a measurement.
{"material": "GeSe on PbI₂", "family": "stacked monolayers of unlike semiconductors", "design": {"first": "PbI2", "second": "GeSe"}, "what": "The band offsets of one monolayer on another. The barrier for an electron is the second sheet's conduction edge less the first's, and for a hole the first's valence edge less the second's. Where a sheet's two faces are of different elements, the one named last faces the other sheet. A polar sheet's free structure may be given either way up. No sheet's stability was tested. Structures are Cartesian, in Å.", "method": "The programs are VASP 6.6.1 (our patched build r9) and our DFT code, both without spin polarisation. Each free sheet is relaxed in r²SCAN+rVV10 in VASP, within its structure type, after a rough relaxation in PBEsol. Its band edges against the vacuum are from HSE06 in VASP, plus a shift by spin–orbit coupling. Its r²SCAN edges, which are given for comparison, are also VASP's, without the coupling. For PbI₂, the spin–orbit shift is the difference between HSE06's bands with and without the coupling, in our DFT code. That sheet's bands are then interpolated onto a finer k-mesh, with the help of r²SCAN's bands with the coupling, also from our DFT code. For GeSe, the spin–orbit shift is from r²SCAN in VASP. A slightly strained common cell gives the spacing, the binding and the dipole that joining makes, which is added to the offsets. The stack is relaxed in r²SCAN+rVV10 in VASP, with no dipole correction. Its binding and dipole are from single points in r²SCAN+rVV10 in our DFT code, with a dipole correction and without spin–orbit coupling. The common cell stands for a twisted or incommensurate stack, on which the spacing and binding depend. The sheets' mixing of states and screening of each other are left out, as are excitons, and an alloy is one ordered cell. The check against measurements used only VASP, with spin–orbit shifts from r²SCAN, so the steps in our DFT code are untested against measurement.", "check_against_measurements": {"summary": "No barrier for electrons was scored against a measurement in this family. Five between dichalcogenides of Mo, W or Pt were missed by 0.07 eV on average (Baranowski 2017, Li 2021, Catanzaro 2023, Zhao 2024, Zhang 2025). The one that was found for another sheet, from MoS₂ into BN, is converted from two measurements for holes that disagree (Xing 2020, Huberich 2026), and the calculation is 1.3 eV under their mean. The barrier for holes failed its check, mostly through doubtful measurements that it missed by up to 2.8 eV, as from WSe₂ into SnS₂ (Zribi 2019). It was 0.4 to 0.5 eV too small into BN from three dichalcogenides (Ulstrup 2019, Sushko 2020, Magorrian 2022), and 0.4 too large from MoSe₂ into PbI₂ (Xiao 2020). From WS₂ into GaS it is 0.97 eV, against 0.58 for stoichiometric GaS and 0.92 for a sulphur-poor film (Lu 2021). The least change below is a guess from those misses. No binding energy was checked.", "properties": {"barrier for electrons": {"bar": "unchecked", "least_change_taken_as_resolved": "0.6 eV"}}, "failed": {"barrier for holes": "an error in a change of 1.12 eV, against a bar of 0.35 and 1.07 for predicting no change, mostly through three doubtful measurements among nine"}}, "first": {"name": "PbI2", "formula": "PbI2", "structure_type": "octahedra, like CdI₂", "edges_against_the_facing_vacuum_eV": {"r2SCAN": {"valence": -6.648, "conduction": -3.652}, "HSE06": {"valence": -6.923, "conduction": -3.611}, "HSE06_with_spin_orbit_shift": {"valence": -6.747, "conduction": -4.297}}, "edges_in_this_cell's_zone": ["0.29 Å⁻¹ from Γ", "Γ"], "gap_eV": 2.45, "least_direct_gap_eV": 2.702, "vacuum_rise_from_far_to_facing_side_eV": 0.0, "before_relaxing": {"symbols": ["I", "Pb", "I"], "cell": [[4.4902, 0.0, 0.0], [-2.2451, 3.888627, 0.0], [0.0, 0.0, 17.543427]], "positions": [[0.0, 2.592418, 7.0], [0.0, 0.0, 8.771713], [2.2451, 1.296209, 10.543427]]}, "relaxed": {"symbols": ["I", "Pb", "I"], "cell": [[4.564774, 0.0, 0.0], [-2.282387, 3.95321, 0.0], [0.0, 0.0, 17.767776]], "positions": [[-0.0, 2.635473, 7.0], [-0.0, 0.0, 8.883888], [2.282387, 1.317737, 10.767776]]}}, "second": {"name": "GeSe", "formula": "GeSe", "structure_type": "puckered, like black phosphorus", "edges_against_the_facing_vacuum_eV": {"r2SCAN": {"valence": -4.908, "conduction": -3.314}, "HSE06": {"valence": -5.065, "conduction": -3.193}, "HSE06_with_spin_orbit_shift": {"valence": -5.048, "conduction": -3.229}}, "edges_in_this_cell's_zone": ["0.55 Å⁻¹ from Γ", "0.65 Å⁻¹ from Γ"], "gap_eV": 1.819, "least_direct_gap_eV": 2.076, "vacuum_rise_from_far_to_facing_side_eV": -0.0, "before_relaxing": {"symbols": ["Ge", "Se", "Ge", "Se"], "cell": [[3.96, 0.0, 0.0], [0.0, 4.368, 0.0], [0.0, 0.0, 16.544]], "positions": [[0.0, 0.17472, 9.544], [1.98, 2.00928, 9.544], [1.98, 2.35872, 7.0], [0.0, -0.17472, 7.0]]}, "relaxed": {"symbols": ["Ge", "Se", "Ge", "Se"], "cell": [[3.786147, 0.0, 0.0], [0.0, 4.580577, 0.0], [0.0, 0.0, 16.58345]], "positions": [[0.0, 0.279277, 9.58345], [1.893074, 2.011011, 9.462981], [1.893074, 2.569566, 7.0], [0.0, 4.3013, 7.120468]]}}, "alignment": "type II, with electrons in PbI₂ and holes in GeSe, 0.66 eV apart", "barriers_from_first_into_second_eV": {"electron": 1.156, "hole": -1.787}, "stack": {"principal_strains": [[-0.0078, -0.0117], [0.0122, 0.008]], "spacing_A": 3.474, "rigid_binding_meV_per_A2": 12.82, "rise_of_second_sheet_by_the_dipole_eV": 0.088, "before_relaxing": {"symbols": ["I", "Pb", "I", "I", "Pb", "I", "I", "Pb", "I", "I", "Pb", "I", "I", "Pb", "I", "I", "Pb", "I", "I", "Pb", "I", "I", "Pb", "I", "I", "Pb", "I", "I", "Pb", "I", "I", "Pb", "I", "I", "Pb", "I", "Ge", "Se", "Ge", "Se", "Ge", "Se", "Ge", "Se", "Ge", "Se", "Ge", "Se", "Ge", "Se", "Ge", "Se", "Ge", "Se", "Ge", "Se", "Ge", "Se", "Ge", "Se", "Ge", "Se", "Ge", "Se", "Ge", "Se", "Ge", "Se", "Ge", "Se", "Ge", "Se", "Ge", "Se", "Ge", "Se", "Ge", "Se", "Ge", "Se", "Ge", "Se", "Ge", "Se"], "cell": [[11.981788, 0.0, 0.0], [3.40329, 17.721162, 0.0], [0.0, 0.0, 24.248226]], "positions": [[11.966172, 13.783126, 7.0], [11.107541, 16.244398, 8.883888], [9.398088, 14.27538, 10.767776], [7.688635, 12.306363, 7.0], [6.830004, 14.767635, 8.883888], [5.120551, 12.798617, 10.767776], [11.115349, 9.352836, 7.0], [10.256719, 11.814108, 8.883888], [8.547266, 9.84509, 10.767776], [3.411098, 10.829599, 7.0], [2.552467, 13.290871, 8.883888], [12.824803, 11.321853, 10.767776], [6.837812, 7.876072, 7.0], [5.979182, 10.337344, 8.883888], [4.269729, 8.368326, 10.767776], [10.264527, 4.922545, 7.0], [9.405896, 7.383817, 8.883888], [7.696443, 5.414799, 10.767776], [2.560275, 6.399309, 7.0], [1.701645, 8.860581, 8.883888], [11.97398, 6.891563, 10.767776], [5.98699, 3.445782, 7.0], [5.128359, 5.907054, 8.883888], [3.418906, 3.938036, 10.767776], [9.413705, 0.492255, 7.0], [8.555074, 2.953527, 8.883888], [6.845621, 0.984509, 10.767776], [1.709453, 1.969018, 7.0], [0.850822, 4.43029, 8.883888], [11.123158, 2.461272, 10.767776], [8.539457, 16.736653, 7.0], [4.277537, 1.476763, 8.883888], [5.971373, 17.228907, 10.767776], [4.26192, 15.25989, 7.0], [0.0, 0.0, 8.883888], [13.675625, 15.752143, 10.767776], [9.646341, 2.943451, 14.664776], [7.085324, 3.303604, 14.785245], [6.650894, 2.943451, 17.248226], [6.518109, 0.350076, 17.127758], [9.486969, 17.711086, 14.664776], [3.522662, 0.350077, 14.785245], [6.491521, 17.711086, 17.248226], [6.358737, 15.117711, 17.127758], [10.780771, 8.850505, 14.664776], [8.219754, 9.210658, 14.785245], [7.785323, 8.850505, 17.248226], [7.652539, 6.25713, 17.127758], [7.218109, 5.896978, 14.664776], [4.657092, 6.257131, 14.785245], [4.222661, 5.896978, 17.248226], [4.089877, 3.303603, 17.127758], [3.655447, 2.943451, 14.664776], [1.09443, 3.303604, 14.785245], [12.641788, 2.943451, 17.248226], [0.527215, 0.350076, 17.127758], [15.477863, 17.711086, 14.664776], [9.513556, 0.350077, 14.785245], [12.482415, 17.711086, 17.248226], [12.349631, 15.117711, 17.127758], [11.915201, 14.757559, 14.664776], [9.354184, 15.117712, 14.785245], [8.919753, 14.757559, 17.248226], [8.786969, 12.164184, 17.127758], [8.352539, 11.804032, 14.664776], [5.791522, 12.164185, 14.785245], [5.357091, 11.804032, 17.248226], [5.224307, 9.210657, 17.127758], [4.789877, 8.850505, 14.664776], [2.22886, 9.210658, 14.785245], [13.776218, 8.850505, 17.248226], [1.661645, 6.25713, 17.127758], [13.209003, 5.896978, 14.664776], [10.647986, 6.257131, 14.785245], [10.213556, 5.896978, 17.248226], [10.080771, 3.303603, 17.127758], [5.924307, 14.757559, 14.664776], [3.36329, 15.117712, 14.785245], [14.910647, 14.757559, 17.248226], [2.796075, 12.164184, 17.127758], [14.343433, 11.804032, 14.664776], [11.782416, 12.164185, 14.785245], [11.347985, 11.804032, 17.248226], [11.215201, 9.210657, 17.127758]]}, "relaxed": {"symbols": ["I", "Pb", "I", "I", "Pb", "I", "I", "Pb", "I", "I", "Pb", "I", "I", "Pb", "I", "I", "Pb", "I", "I", "Pb", "I", "I", "Pb", "I", "I", "Pb", "I", "I", "Pb", "I", "I", "Pb", "I", "I", "Pb", "I", "Ge", "Se", "Ge", "Se", "Ge", "Se", "Ge", "Se", "Ge", "Se", "Ge", "Se", "Ge", "Se", "Ge", "Se", "Ge", "Se", "Ge", "Se", "Ge", "Se", "Ge", "Se", "Ge", "Se", "Ge", "Se", "Ge", "Se", "Ge", "Se", "Ge", "Se", "Ge", "Se", "Ge", "Se", "Ge", "Se", "Ge", "Se", "Ge", "Se", "Ge", "Se", "Ge", "Se"], "cell": [[11.981788, 0.0, 0.0], [3.40329, 17.721162, 0.0], [0.0, 0.0, 23.894239]], "positions": [[11.965553, 13.785665, 7.001333], [11.109886, 16.243565, 8.914559], [9.395702, 14.262414, 10.816585], [7.687927, 12.301837, 7.00271], [6.821546, 14.771516, 8.913105], [5.10306, 12.809607, 10.817764], [11.115827, 9.346555, 7.0], [10.252062, 11.818652, 8.91123], [8.546734, 9.856674, 10.811223], [3.412669, 10.829437, 7.004107], [14.531079, 13.295168, 8.914349], [12.823085, 11.312998, 10.823906], [6.837762, 7.876705, 7.00488], [5.975676, 10.342352, 8.907615], [4.255486, 8.362102, 10.816309], [10.266278, 4.925484, 7.001311], [9.407873, 7.384305, 8.907727], [7.696766, 5.40633, 10.817632], [2.562282, 6.395347, 7.001926], [1.694576, 8.862073, 8.911287], [11.970217, 6.903136, 10.826557], [5.985398, 3.444163, 7.003712], [5.121953, 5.903823, 8.906419], [3.404095, 3.95291, 10.825627], [9.412199, 0.490665, 7.001328], [8.554442, 2.947462, 8.911868], [6.845238, 0.996843, 10.826548], [1.711678, 1.9716, 7.00354], [12.829425, 4.427518, 8.912611], [11.12114, 2.455176, 10.83444], [8.53813, 16.739621, 7.004369], [4.274052, 1.472945, 8.91265], [5.95562, 17.221501, 10.825375], [4.262521, 15.257744, 7.002176], [-0.004529, -0.001872, 8.918307], [13.668635, 15.760473, 10.834048], [9.638912, 2.94218, 14.297264], [7.082327, 3.31256, 14.402295], [6.650789, 2.937051, 16.865494], [6.528269, 0.364619, 16.768969], [9.48599, 17.697647, 14.318797], [3.529597, 0.357633, 14.427823], [6.489394, 17.696867, 16.876785], [6.366137, 15.129744, 16.738937], [10.773618, 8.840977, 14.281997], [8.217736, 9.212933, 14.441997], [7.784979, 8.838418, 16.894239], [7.659159, 6.264552, 16.783082], [7.217001, 5.897145, 14.322136], [4.65791, 6.263353, 14.39984], [4.223846, 5.887031, 16.862055], [4.097652, 3.315789, 16.773933], [3.66444, 2.931409, 14.318055], [1.103484, 3.312792, 14.403383], [0.658272, 2.930562, 16.86232], [0.534938, 0.360924, 16.735241], [3.49353, 17.704803, 14.277588], [9.516572, 0.361563, 14.398691], [12.482009, 17.701599, 16.862562], [12.359662, 15.130524, 16.742496], [11.906745, 14.74735, 14.293133], [9.353211, 15.12811, 14.445208], [8.917083, 14.745698, 16.889775], [8.79591, 12.176805, 16.740451], [8.34938, 11.791011, 14.288438], [5.800204, 12.166301, 14.439306], [5.358139, 11.787717, 16.88928], [5.229896, 9.218104, 16.774103], [4.797604, 8.847506, 14.311435], [2.234066, 9.220655, 14.400845], [1.795907, 8.837979, 16.860979], [1.668843, 6.267529, 16.748674], [1.229547, 5.889325, 14.291731], [10.648056, 6.264354, 14.413051], [10.211742, 5.886148, 16.872883], [10.088777, 3.313298, 16.75434], [5.925327, 14.745465, 14.283389], [3.373859, 15.125673, 14.410936], [2.929639, 14.741562, 16.86887], [2.80386, 12.173672, 16.742726], [2.361321, 11.797622, 14.285375], [11.782414, 12.176997, 14.423411], [11.346993, 11.792244, 16.875769], [11.224107, 9.22194, 16.734868]]}}, "run_times": ["HSE06 bands of a free sheet in our DFT code, on 12×12 k-points (3 atoms): 80 s on 16 vCPUs (Intel Xeon).", "HSE06 bands of a free sheet with spin–orbit coupling in our DFT code, on 12×12 k-points (3 atoms): 552 s on 16 vCPUs (Intel Xeon).", "r²SCAN bands of a free sheet with spin–orbit coupling in our DFT code, on 24×24 k-points (3 atoms): 36 s on 16 vCPUs (Intel Xeon).", "single point in r²SCAN+rVV10, in our DFT code, 3 runs (36 to 84 atoms): 30 to 153 s each on 16 vCPUs (AMD EPYC, Intel Xeon)."]}